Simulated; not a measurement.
{"formula": "NaTl2MoF6", "space_group": "Fm-3m", "property": "relaxed structure and formation energy", "method": {"name": "r²SCAN+U (U = 2.7 eV on Mo)", "program": "our DFT code", "known_error": "On oxides and halides with a U in our tests, it missed measured formation enthalpies by 0.03 eV per atom and volumes by 1% on average. Its competing phases and elements may have used any of our builds. Put on one zero, their energies agreed within 0.13 meV per atom in nine of ten, but about one magnetic run in fifty ended in another state."}, "notes": ["A learned potential took the relaxation's first steps, and DFT finished it. No distortion of lower symmetry was looked for, except any that an order of spins or orbitals brings, so the crystal may be unstable against one.", "The values with spin–orbit coupling rest on a further run, with no atom moved and the spins started along c. All the others leave it out. In our tests on six compounds, our DFT code and VASP differed by 0.01 eV per atom on average in the coupling's effect on the formation energy.", "The hull is built from a list of measured and predicted phases of these elements, in the same method. Most of those were relaxed by a learned potential and then loosely by DFT, which in a few left the potential's cell as it was.", "The energies of the metals with a U, and of O₂, F₂ and Cl₂, each have a shift that is fitted to measured formation enthalpies.", "In our tests on fluorides of Cr and Co, the method favoured the metal's higher valence by about 0.2 eV per metal atom, which bears on the energy above the hull.", "The formation energy is relative to bcc Na, hcp Tl, Mo's fitted energy and F₂'s fitted energy.", "Our list of phases has no other structure of this formula, so none was compared.", "The gap in r²SCAN+U may be too narrow, but a U on Mo or W can also open a gap in a crystal that is really a metal.", "r²SCAN+U can choose the wrong magnetic order, or give one to a crystal that really has none."], "caution": "Some of these results are doubtful; see the notes after them.", "values": {"formation_energy_eV_per_atom": -2.562, "energy_above_hull_meV_per_atom": 0, "band_gap_eV": 3.02, "gap_is_direct": true, "least_direct_gap_eV": 3.02, "density_g_per_cm3": 6.67, "volume_Å3_per_atom": 15.99, "magnetic_order": "ferromagnetic", "kind_of_order_is_decided_in_this_method": false, "net_moment_μB_per_formula_unit": 3.0, "formation_energy_with_spin_orbit_eV_per_atom": -2.521, "band_gap_with_spin_orbit_eV": 2.76, "dimensions_of_bonding": 3, "is_polar": false, "nearest_neighbours_Å": {"Mo–F": 2.06, "Na–F": 2.24, "Tl–F": 3.05}, "neighbours": {"Na": "6 F at 2.24 Å [NaF₆ octahedron]", "Tl": "12 F at 3.05 Å [TlF₁₂ cuboctahedron]", "Mo": "6 F at 2.06 Å [MoF₆ octahedron]", "F": "1 Mo at 2.06 Å, 1 Na at 2.24 Å and 4 Tl at 3.05 Å"}, "shortest_distances_of_other_pairs_Å": {"Na–Tl": 3.73, "Tl–Mo": 3.73}, "lowest_mixture_of_other_formulas": [{"formula": "Tl2MoF5", "space_group": "C2/c", "share_of_atoms": 0.533, "formation_energy_eV_per_atom": -2.404, "structure_is_from": "Alexandria"}, {"formula": "Na3MoF6", "space_group": "P2_1/c", "share_of_atoms": 0.333, "formation_energy_eV_per_atom": -2.955, "structure_is_by_analogy": true}, {"formula": "TlF", "space_group": "Pbcm", "share_of_atoms": 0.133, "formation_energy_eV_per_atom": -1.893, "structure_is_from": "the Materials Project"}], "energy_above_that_mixture_meV_per_atom": -43}, "measured": ["Measured at an unlisted temperature: a = 8.649 Å (Hoppe and Lehr, Zeitschrift für anorganische und allgemeine Chemie 416, 240, 1975; COD 1527542). The relaxed volume is 1.2% smaller. In the measured cell, the relaxed fractional coordinates put every atom within 0.04 Å of its measured place.", "Measured: density 6.45 g/cm³ (elpasolite, powder).", "Measured: volume 16.17 Å³/atom (diffraction)."], "structure": {"cell": {"a": 8.615}, "sites": [["Na", "4a", 0, 0, 0], ["Tl", "8c", 0.25, 0.25, 0.25], ["Mo", "4b", 0.5, 0.5, 0.5], ["F", "24e", 0.2605, 0, 0]], "relaxed_in": "r²SCAN+U (U = 2.7 eV on Mo)", "before_relaxation": {"source": "a measured one from the Crystallography Open Database", "space_group": "Fm-3m", "cell": {"a": 8.649}, "sites": [["Na", "4a", 0, 0, 0], ["Tl", "8c", 0.25, 0.25, 0.25], ["Mo", "4b", 0.5, 0.5, 0.5], ["F", "24e", 0.265, 0, 0]]}}, "notes_on_the_results": {"notes": ["Another state ties with parallel spins, which are shown by convention.", "The lowest orders that were compared lie within 1 meV per magnetic atom of each other, so in this method the crystal would order only below about 10 K, if at all, unless other pairs of spins couple more strongly.", "Through its 6 F, Na shares faces with 8 Tl, and corners with 6 Mo. Through its 12 F, Tl shares faces with 4 Na, 6 Tl and 4 Mo, and corners with 12 Tl. Through its 6 F, Mo shares faces with 8 Tl, and corners with 6 Na.", "The relaxed crystal is itself among the listed phases, one from the Materials Project, and the Materials Project or the COD lists a sample in its space group.", "The magnetic order is undecided, since the lowest states are too close to rank with confidence.", "Occupations of the d shells' natural orbitals, out of 1 for each spin, with U = 2.7 eV on Mo: Mo, majority 0.99 × 3, 0.23 × 2 and minority 0.20 × 2, 0.09 × 3.", "The band gap is direct, at X. Both edges of the gap belong to the majority spin."]}, "run_times": {"relaxation_and_ground_state": ["Our DFT code, r²SCAN+U single point, 4 runs (spin-polarised): from 6 s (10 atoms, 4×4×4 k-mesh, light settings) to 9 s (20 atoms, 32 k-points, light settings) on 4 vCPUs (AMD EPYC), summing to 28 s.", "Our DFT code, r²SCAN+U relaxation (10 atoms, 4×4×4 k-mesh, spin-polarised, 6 steps): 7 s on 4 vCPUs (AMD EPYC).", "Our DFT code, r²SCAN+U relaxation, 2 runs (spin-polarised, 2 steps): 7 s (10 atoms, 6×6×6 k-mesh) and 10 s (20 atoms, 108 k-points) on 16 vCPUs (AMD EPYC).", "Our DFT code, r²SCAN+U single point (10 atoms, 4×4×4 k-mesh, light settings): 4 s on 4 vCPUs (AMD EPYC).", "Our DFT code, r²SCAN+U single point with band energies, 4 runs (10 atoms, spin-polarised): from 9 s (4×4×4 k-mesh, bands at 8 k-points) to 12 s (6×6×6 k-mesh, bands at 21 k-points) on 4 vCPUs (AMD EPYC), summing to 41 s.", "Our DFT code, r²SCAN+U+SOC single point with band energies (10 atoms, 4×4×4 k-mesh, bands at 8 k-points): 34 s on 4 vCPUs (AMD EPYC).", "Our DFT code, r²SCAN+U+SOC single point with band energies (10 atoms, 4×4×4 k-mesh, with a search for the band edges over many further k-points): 47 s on 16 vCPUs (AMD EPYC).", "Together these used 25 vCPU-minutes."]}}